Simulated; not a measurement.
{"formula": "Tl3Np3TiS8", "space_group": "R-3m", "property": "relaxed structure and formation energy", "method": {"name": "r²SCAN+rVV10", "program": "dft", "known_error": "On compounds of Pa to Cm in our tests, with or without rVV10, it missed over 50 measured formation enthalpies by 0.07 to 0.08 eV per atom and 147 volumes by 2.2% on average."}, "notes": ["A learned potential took the relaxation's first steps, and DFT finished it. No distortion of lower symmetry was looked for, except any that an order of spins or orbitals brings, so the crystal may be unstable against one.", "The values with spin–orbit coupling rest on a further run, with no atom moved and the spins started along c. All the others leave it out. With Pa to Cm we haven't tested the coupling's effect on the formation energy against measurement, and it can differ much between functionals and between programs.", "The hull is built from a list of measured and predicted phases of these elements, in the same method. Most of those were relaxed by a learned potential and then loosely by DFT, which in a few left the potential's cell as it was.", "In our tests the cohesive energies of 22 transition metals missed by 0.4 eV per atom on average, and a compound carries its elements' errors in proportion.", "In our tests the cohesive energies of Th to Cm missed by up to 1 eV per atom.", "Without spin–orbit coupling, which lowers free atoms of Tl, Pb, Bi and Po, the cohesive energy is too high.", "A label such as S1 counts that element's sites, in the structure's order.", "Our list of phases has no other structure of this formula, so none was compared.", "A partly filled 5f shell has several states in r²SCAN, and a calculation can end in one that is up to 0.1 eV per atom above the lowest, with another gap and another ranking of the magnetic orders.", "The moments on neptunium are the spins alone, without the orbital moment, which opposes the spin and is usually as large or larger. The real moments on neptunium, and their order, may be quite different, or they may vanish.", "Neptunium has no stable isotope, so this crystal is radioactive.", "r²SCAN+rVV10 can give a metal moments that are too large, or that the real one lacks, and can choose the wrong order."], "caution": "Some of these results are doubtful; see the notes after them.", "structure": {"cell": {"a": 7.909, "c": 22.413}, "sites": [["Tl", "9d", 0.5, 0, 0.5], ["Np", "9e", 0.5, 0, 0], ["Ti", "3a", 0, 0, 0], ["S", "6c", 0, 0, 0.2647], ["S", "18h", 0.1517, 0.8483, 0.063]], "relaxed_in": "r²SCAN+rVV10", "before_relaxation": {"source": "a calculated one from the Alexandria database", "space_group": "R-3m", "cell": {"a": 7.795, "c": 22.923}, "sites": [["Tl", "9d", 0.5, 0, 0.5], ["Np", "9e", 0.5, 0, 0], ["Ti", "3a", 0, 0, 0], ["S", "6c", 0, 0, 0.2671], ["S", "18h", 0.1556, 0.8444, 0.0621]]}}, "values": {"formation_energy_eV_per_atom": -1.465, "energy_above_hull_meV_per_atom": 58, "cohesive_energy_eV_per_atom": 4.89, "band_gap_eV": 0.0, "states_at_fermi_level_per_eV_per_atom": 0.12, "unenhanced_sommerfeld_coefficient_mJ_per_K2_per_mol_of_atoms": 0.29, "density_g_per_cm3": 6.68, "volume_Å3_per_atom": 26.98, "magnetic_order": "ferromagnetic", "kind_of_order_is_decided_in_this_method": true, "net_moment_μB_per_formula_unit": 12.0, "formation_energy_with_spin_orbit_eV_per_atom": -1.406, "band_gap_with_spin_orbit_eV": 0.0, "states_at_fermi_level_with_spin_orbit_per_eV_per_atom": 0.23, "dimensions_of_bonding": 3, "is_polar": false, "nearest_neighbours_Å": {"Ti–S": 2.51, "Np–S": 2.75, "Tl–S": 3.17}, "neighbours": {"Tl": "6 S (2 at 3.17 and 4 at 3.19 Å)", "Np": "6 S (2 at 2.75 and 4 at 2.78 Å) [NpS₆ octahedron, angles 78 to 102°]", "Ti": "6 S at 2.51 Å [TiS₆ octahedron]", "S1": "3 Np at 2.75 Å and 3 Tl at 3.17 Å", "S2": "1 Ti at 2.51 Å, 2 Np at 2.78 Å and 2 Tl at 3.19 Å"}, "shortest_distances_of_other_pairs_Å": {"Tl–Tl": 3.95, "Np–Np": 3.95, "Np–Ti": 3.95}, "lowest_mixture_of_other_formulas": [{"formula": "Tl4TiS4", "space_group": "P2_1/c", "share_of_atoms": 0.4, "formation_energy_eV_per_atom": -0.832, "structure_is_from": "the Materials Project"}, {"formula": "Np2S3", "space_group": "Pnma", "share_of_atoms": 0.333, "formation_energy_eV_per_atom": -2.137, "structure_is_from": "the Materials Project"}, {"formula": "Np3S5", "space_group": "Pnma", "share_of_atoms": 0.178, "formation_energy_eV_per_atom": -2.07, "structure_is_from": "the Materials Project"}, {"formula": "TlTiS2", "space_group": "P-3m1", "share_of_atoms": 0.089, "formation_energy_eV_per_atom": -1.232, "structure_is_from": "Alexandria"}], "energy_above_that_mixture_meV_per_atom": 58}, "notes_on_the_results": {"notes": ["The states at the Fermi level are averaged over about 0.1 eV. Its bands overlap so little that this average may be what gives it most of them, so they and the Sommerfeld coefficient are only rough.", "Through its 6 S, Tl shares edges with 4 Tl, 4 Np and 2 Ti, and corners with 6 Np. Through its 6 S, Np shares edges with 4 Tl, 4 Np and 2 Ti, and corners with 6 Tl. Through its 6 S, Ti shares edges with 6 Tl and 6 Np.", "The formation energy is relative to hcp Tl, α-Np, ω-Ti (lower in r²SCAN+rVV10 than its usual form) and orthorhombic S₈.", "The Ti ions lie on a symmetry axis and, by a rough count from the net moment, may have their d level partly filled, and no run started from a Jahn–Teller distortion that alternates from ion to ion. So r²SCAN+rVV10 could have missed a gap that needs such a distortion, or an order of the orbitals or charges.", "It has no gap, as the valence and conduction bands overlap, by at least 0.09 eV. r²SCAN puts the filled 5f levels of neptunium too high and the empty ones too low, which can close a gap, and then makes its magnetic order unreliable.", "With spin–orbit coupling any gap is at most 0.02 eV.", "Its bands, in r²SCAN+rVV10, touch or overlap only slightly, and that functional can close a real gap."]}, "run_times": {"relaxation_and_ground_state": ["The learned potential PET-OMat, first guess at the structure, which DFT may not use (15 atoms): 15 s on 4 vCPUs (Intel Xeon).", "r²SCAN+rVV10 single point (15 atoms, 25 k-points, spin-polarised): 2.1 min on 4 vCPUs (Intel Xeon).", "r²SCAN+rVV10 single point, 7 runs (spin-polarised): from 29 s (15 atoms, 5×5×5 k-mesh, light settings) to 17 min (15 atoms, 245 k-points) on 16 vCPUs (Intel Xeon), summing to 31 min.", "r²SCAN+rVV10 relaxation, 6 runs (15 atoms, spin-polarised): from 1.8 min (100 k-points, 2 steps) to 24 min (240 k-points, 6 steps) on 16 vCPUs (Intel Xeon), summing to 50 min.", "r²SCAN+rVV10 relaxation, 2 runs (15 atoms, spin-polarised): 19 min (240 k-points, 4 steps) and 23 min (100 k-points, 8 steps) on 32 vCPUs (Intel Xeon).", "r²SCAN+rVV10 single point with band energies, 5 runs (15 atoms, 245 k-points, spin-polarised): from 68 s (bands at 3 k-points) to 2.9 min (bands at 43 k-points) on 16 vCPUs (Intel Xeon), summing to 11 min.", "r²SCAN+rVV10 single point with density of states (15 atoms, 4×4×4 k-mesh, 8×8×8 k-mesh for the density of states, spin-polarised): 66 s on 16 vCPUs (Intel Xeon).", "r²SCAN+rVV10+SOC single point with density of states (15 atoms, 4×4×4 k-mesh, 8×8×8 k-mesh for the density of states): 28 min on 16 vCPUs (Intel Xeon).", "r²SCAN+rVV10+SOC single point with band energies (15 atoms, 4×4×4 k-mesh, bands at 13 k-points): 17 min on 16 vCPUs (Intel Xeon).", "Together these used 60 vCPU-hours."]}}